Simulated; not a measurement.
{"formula": "Y2CoPtO6", "space_group": "P2_1/c", "property": "effective masses", "method": {"name": "r²SCAN+U without spin–orbit coupling or phonons, as the bare bands' conductivity masses, averaged over each edge's carriers at 300 K", "program": "The DFT code and BoltzTraP2 26.3.1", "known_error": "We have no test on magnets, whose masses depend strongly on the functional and the U."}, "notes": ["A carrier's mass is the harmonic mean over directions.", "The distance to the next band is the least at one k-point, among the states within 0.1 eV of the edge.", "A density-of-states mass is that of one band with both spins which would hold as many carriers.", "The moments are held in their order, which a real crystal may have lost at 300 K. Another order, even of nearly the same energy, can halve or double a heavy mass.", "These masses can depend strongly on the U, and with the same U two codes differed by a quarter in one of our tests. Real carriers in such a crystal may hop as small polarons, which are left out.", "Coordinates of k are in the reciprocal axes of the conventional cell.", "The remaining notes are on the crystal's structure and ground state.", "In our tests on oxides, the gap in r²SCAN with a U missed measured ones by 0.5 eV on average, and was about as often too wide as too narrow.", "r²SCAN+U can choose the wrong magnetic order, or give one to a crystal that really has none."], "caution": "Some of these results are doubtful; see the notes after them.", "values": {"electron_mass_mₑ": 2.5, "electron_masses_by_direction_mₑ": {"along b": 1.5, "at 4° from a": 3.6, "at 4° from the normal to the ab plane": 3.8}, "electron_density_of_states_mass_mₑ": 3.9, "effective_density_of_conduction_states_at_300_K_per_cm3": 1.9e+20, "conduction_bottom_at": "zone-boundary point k = (0.5, 0.5, −0.5)", "distance_to_the_next_conduction_band_of_its_spin_eV": 0.0, "distance_to_the_conduction_bottom_of_the_other_spin_eV": 0.03, "hole_mass_mₑ": 2.0, "hole_masses_by_direction_mₑ": {"at 5° from c": 1.5, "along b": 1.9, "at 5° from the normal to the bc plane": 3.6}, "hole_density_of_states_mass_mₑ": 1.4, "effective_density_of_valence_states_at_300_K_per_cm3": 4e+19, "valence_top_at": "Γ", "distance_to_the_next_valence_band_of_its_spin_eV": 0.0, "distance_to_the_valence_top_of_the_other_spin_eV": 0.14}, "structure": {"cell": {"a": 5.288, "b": 5.739, "c": 9.284, "beta": 124.87}, "sites": [["Y", "4e", 0.2258, 0.0764, 0.7503], ["Co", "2a", 0, 0, 0], ["Pt", "2d", 0.5, 0, 0.5], ["O", "4e", 0.1267, 0.1884, 0.4406], ["O", "4e", 0.259, 0.6968, 0.4383], ["O", "4e", 0.3762, 0.0493, 0.2518]], "relaxed_in": "r²SCAN+U (U = 2.3 eV on Co)", "starting_structure": "a guess, made by putting other elements into a known structure and scaling its cell"}, "ground_state": {"method": "r²SCAN+U", "program": "dft", "energy_above_hull_meV_per_atom": 28, "magnetic_order": "ferromagnetic"}, "notes_on_the_results": {"notes": ["Two bands of one spin meet at the conduction bottom.", "HSE06 puts the valence top at zone-boundary point k = (0.5, 0, −1), so the holes' masses may differ from these."]}, "run_times": {"this_property": ["r²SCAN+U single point with band energies, 5 runs (20 atoms, 192 k-points, spin-polarised): from 32 s (bands at 74 k-points) to 2.2 min (bands at 320 k-points) on 16 vCPUs (AMD EPYC), summing to 6.1 min.", "BoltzTraP2, band interpolation and Boltzmann transport (20 atoms, 15 bands, 582 irreducible k-points): 16 s on 4 vCPUs (AMD EPYC).", "Together these used 98 vCPU-minutes."]}}